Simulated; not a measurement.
{"formula": "Cu2HgI2Cl2", "space_group": "P2", "property": "Bader charges", "method": {"name": "r²SCAN+rVV10, with Bader's analysis of the density", "program": "our DFT code", "known_error": "In our tests on over 100 crystals, our DFT code's and VASP's mean charges of an element differed by 0.01 e in the median, and by about 0.3 e at most, in perchlorates, where our DFT code's match a calculation with all the electrons."}, "notes": ["A Bader charge is not an oxidation state: in a salt it's usually smaller, and in an alloy it also counts how the atoms share the space.", "Our own script averages the atoms' charges, and gives any maximum of the density on a bond between two like atoms of a non-metal or metalloid to those atoms.", "The values leave out spin–orbit coupling.", "The remaining notes are on the crystal's structure and ground state.", "r²SCAN binds monovalent Cu in halides too weakly against divalent Cu and the metal, by 0.3 to 0.5 eV for each Cu atom in our tests against measurement. So it makes the real CuCl, CuBr and CuI unstable, and halides with less Cu too stable.", "r²SCAN+rVV10 puts Cu's and Ag's filled d levels too high, so such a compound's gap is typically 1 to 2 eV too narrow, and can close."], "values": {"mean_charges_e": {"Cu": 0.54, "Hg": 0.56, "I": -0.21, "Cl": -0.61}, "mean_basin_volumes_Å3": {"Cu": 15.2, "Hg": 26.6, "I": 39.5, "Cl": 28.1}}, "structure": {"cell": {"a": 5.84, "b": 5.281, "c": 6.29, "beta": 95.84}, "sites": [["Cu", "1a", 0, 0, 0], ["Cu", "1c", 0.5, 0.6031, 0], ["Hg", "1b", 0, 0.4696, 0.5], ["I", "2e", 0.2959, 0.2788, 0.2328], ["Cl", "2e", 0.2284, 0.8084, 0.7733]], "relaxed_in": "r²SCAN+rVV10", "starting_structure": "a calculated one from the Open Quantum Materials Database"}, "ground_state": {"method": "r²SCAN+rVV10", "program": "our DFT code", "energy_above_hull_meV_per_atom": 41, "magnetic_order": "none"}, "run_times": {"this_property": ["Our DFT code, r²SCAN+rVV10 single point with Bader charges (7 atoms, 200 k-points): 62 s on 4 vCPUs (Intel Xeon)."]}}